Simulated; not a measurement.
{"step": "Hf(N(CH3)2)3(NH2)* → Hf(N(CH3)2)3(NH)* + H*", "face": "HfN(100)", "about": "Part of a network of reactions for the thermal atomic layer deposition of HfN on itself. The slab was cut from the crystal at rev-vdW-DF2's lattice (a = 4.529 Å), and is 6.9 Å thick, with its lowest 50% of atoms held and Hf and N outermost. In rev-vdW-DF2 it had the lowest surface energy of 6 endings with the film's own formula, of 6 low-index faces that aren't polar, each in its smallest cell. In rev-vdW-DF2's tests of this slab with Cl, CO and an adatom, a finer k-mesh than the energies' moved an energy of adsorption by up to 0.02 eV (1.1%), a wider cell (where the site was the same) by 0.01 eV (0.6%), and more held layers by 0.07 eV (3.0%), where the percentages are of those energies' mean size. Its low work function can bring the program's warning of density in the vacuum, but 7.5 Å more vacuum moved the energies of NH₃, NH₂ and Br by at most 0.001 eV (0.1% of their binding). Vibrations are taken on a rigid slab, so by the reduced mass the stretch of a bond to one of its N, other than H's, can be a quarter or more too low.", "method": "Plane-wave PAW DFT in our DFT code. rev-vdW-DF2 made the structures and vibrations, from starts that learned potentials proposed, and r²SCAN+rVV10, optB88-vdW and RPBE are single points on those structures. optB88-vdW is close kin to rev-vdW-DF2, so their agreement shows little, and RPBE has no dispersion, so it binds large fragments too weakly. A star marks what is adsorbed. Each fragment is alone in its cell on a clean face, where a film that grows is crowded and rough. Energies are electronic, with no zero-point energy unless they say so. The slab is Hf60N60, with its lowest 60 atoms held, in a cell of 1.54 nm² by 27.5 Å, with a dipole correction. Its k-mesh is 2×2 shifted for structures and 3×3 shifted for energies, which are extrapolated from a Gaussian smearing of 0.2 eV. Each energy had a search for lower electronic states. rev-vdW-DF2's also tested for a magnet, and the other methods have spin only where it found one. Wavenumbers are with the slab held still, so by the reduced mass the stretch of a bond to one of its atoms is too low, by up to about half where that atom is much the lighter. Reactants and products are each at their lowest found, and apart, from runs that aren't among those timed here. Atoms count as bonded within 1.22 times the sum of their covalent radii plus 0.1 Å, and hollows of different stacking aren't told apart.", "search": "The learned potential PET-MAD began 18 scans and 40 guesses with the bonds half made, and refined the lowest, which it also tried at 24 other places. Another learned potential climbed from 32 copies of the lowest tops. DFT tried 4 of the lowest paths, and a lower one may exist. Moves between sites and conformers are taken to be faster than the step. One calculator jumped between all these structures, which is the likely cause of any warning on its trajectory's energy.", "known_errors": ["Against 15 barriers of small molecules on Ru, Rh, Ir and NiAl, derived from measurements (three are those of functionals that match molecular beams, one of them RPBE), the mean absolute error was 0.41 eV (46% of the mean size) in rev-vdW-DF2, 0.50 (55%) in r²SCAN+rVV10, 0.35 (39%) in optB88-vdW and 0.16 (18%) in RPBE. On average rev-vdW-DF2 put the 7 from the gas 0.56 eV (77%) too low, the 5 splittings on the surface 0.29 eV (31%) too low and the 3 recombinations 0.28 eV (22%) too high. In rev-vdW-DF2, 29 differences between them of over 0.2 eV (0.87 on average) were 58% off, and 86% had the right sign. So rev-vdW-DF2 missed our pass mark (0.2 eV and 25%, with differences under 50% off and 85% right in sign). RPBE met it. Trends between faces are barely tested. No measured case had a halogen, a precursor or a large ligand, or was on Mo or a silicide.", "In all 26 whole reactions that were checked against tabulated enthalpies (of metal halides, carbonyls and RuO₄), all four methods put the way from the gaseous precursor to the film too far uphill, by a mean 1.6 to 1.9 eV a molecule (47% to 57% of the mean size). Their spread doesn't show this error, and how it's shared among the steps is unknown.", "A random 162 steps were searched again on PET-MAD alone, about three times as hard and from another seed. In rev-vdW-DF2 its top was over 0.1 eV lower (about 14% of a typical barrier) in 24, and that much higher in 11. Only 10 of the lower ones were converged saddles that lead to the products, and those were at most 0.5 eV lower.", "As a test of the program alone, VASP made r²SCAN+rVV10 single points on the same structures for 1099 steps of smaller fragments without spin. Its barriers differed from our DFT code's by a mean 0.004 eV (0.6% of their mean size), and by at most 0.03."], "outcome": "The top is a saddle that was converged on DFT's forces, with a negative curvature along its mode. DFT relaxations from its two sides gave the structures before and after it. Those could stop at 0.05 eV/Å, so either may be a shelf and no true minimum.", "top_above_the_reactants_eV": {"rev-vdW-DF2": 1.28, "r²SCAN+rVV10": 1.3, "optB88-vdW": 1.27, "RPBE": 1.32, "range": "0.05 eV, 4% of their mean size (0.03 eV without RPBE)"}, "reaction_energy_eV": {"rev-vdW-DF2": -0.39, "r²SCAN+rVV10": -0.64, "optB88-vdW": -0.55, "RPBE": -0.69, "range": "0.30 eV, 53% of their mean size (0.25 eV without RPBE)", "signs": "agree"}, "rates": {"about": "By transition-state theory, at kT/h over the highest in free energy of the top and the two sides, with no tunnelling, diffusion or count of equivalent paths. Where two fragments meet, a constant is per site, and is to be multiplied by both coverages. The adsorbate's atoms vibrate harmonically on a rigid slab, with imaginary modes and those under 50 cm⁻¹ raised to that, which understates the entropy of what is loosely bound.", "°C": [200, 300, 400], "forward": {"rev-vdW-DF2_zero_point_change_to_the_top_eV": -0.21, "rev-vdW-DF2_prefactor_over_the_top_at_300_°C_per_s": "1.2e+13", "log10_rate_constant_per_s": {"rev-vdW-DF2": [1.6, 3.6, 5.1], "r²SCAN+rVV10": [1.3, 3.4, 4.9], "optB88-vdW": [1.7, 3.7, 5.2], "RPBE": [1.2, 3.3, 4.8], "range": [0.5, 0.4, 0.4], "range_without_RPBE": [0.4, 0.3, 0.3]}}, "backward": {"rev-vdW-DF2_zero_point_change_to_the_top_eV": -0.01, "rev-vdW-DF2_prefactor_over_the_top_at_300_°C_per_s": "2.1e+12", "log10_rate_constant_per_s": {"rev-vdW-DF2": [-5.4, -2.3, -0.2], "r²SCAN+rVV10": [-8.3, -4.7, -2.2], "optB88-vdW": [-7.0, -3.6, -1.2], "RPBE": [-9.0, -5.3, -2.7], "range": [3.6, 3.0, 2.5], "range_without_RPBE": [2.9, 2.4, 2.0]}}}, "in_rev-vdW-DF2": {"apart": {"Hf(N(CH3)2)3(NH2)*": "Hf to 4 Hf and 1 N; N to 1 Hf (×3)", "Hf(N(CH3)2)3(NH)*": "Hf to 4 Hf and 1 N; N to 1 Hf (×3)", "H*": "H to 1 Hf"}, "along_the_path": {"before": {"eV_against_the_top_on_the_structures_mesh": -1.28, "parting_N29–H31_Å": 1.02, "bonded": "Hf to 4 Hf and 1 N; N to 1 Hf (×3)"}, "top": {"eV_against_the_top_on_the_structures_mesh": 0.0, "parting_N29–H31_Å": 1.47, "bonded": "Hf to 4 Hf and 1 N; N to 1 Hf (×3); H to 1 Hf"}, "after": {"eV_against_the_top_on_the_structures_mesh": -1.7, "parting_N29–H31_Å": 3.4, "bonded": "Hf to 4 Hf and 1 N; N to 1 Hf (×3); H to 1 Hf"}}, "at_the_top": {"bonds_to_the_slab_Å": {"Hf1–N(s)": [2.2], "Hf1–Hf(s)": [3.19, 3.21, 3.25, 3.3], "N6–Hf(s)": [2.29], "N24–Hf(s)": [2.28], "N29–Hf(s)": [2.16], "H31–Hf(s)": [2.03]}, "own_bonds_Å": {"Hf1–N6": 2.33, "C2–N6": 1.47, "N6–C7": 1.47, "Hf1–C11": 2.79, "Hf1–N15": 2.06, "C11–N15": 1.45, "N15–C16": 1.44, "Hf1–N24": 2.33, "C20–N24": 1.47, "N24–C25": 1.47, "Hf1–N29": 2.11}, "bader_charge_e": -1.07, "bader_charges_e": {"Hf1": 2.05, "C2": 0.31, "N6": -1.21, "C7": 0.31, "C11": 0.33, "N15": -1.16, "C16": 0.37, "C20": 0.32, "N24": -1.21, "C25": 0.3, "N29": -1.3}, "work_function_eV": {"clean": 2.87, "with_it": 2.83}, "d_band_centre_of_the_bonded_atoms_when_clean_eV": 1.44, "largest_move_of_a_slab_atom_Å": 0.26, "wavenumbers_cm-1": "1366i 44 63 69 76 89 102 108 118 161 163 169 187 197 213 241 244 253 256 260 275 278 279 289 293 305 318 391 392 416 462 473 479 490 541 740 900 906 918 953 1026 1027 1051 1058 1062 1063 1097 1099 1107 1109 1112 1165 1196 1197 1238 1263 1363 1364 1384 1388 1391 1392 1407 1411 1417 1417 1425 1427 1433 1435 1443 1446 1447 1470 2733 2742 2767 2771 2801 2816 2834 2846 2850 2867 2870 2886 2890 2948 3007 3008 3012 3020 3429", "structure_Å": "Hf1 0.00 0.00 2.26; C2 -2.65 -1.89 2.84; H3 -3.24 -2.80 2.57; H4 -2.63 -1.86 3.95; H5 -3.18 -1.00 2.48; N6 -1.29 -1.94 2.29; C7 -0.61 -3.10 2.90; H8 -0.61 -3.03 4.00; H9 -1.13 -4.05 2.63; H10 0.43 -3.16 2.56; C11 0.41 -0.33 5.00; H12 -0.52 0.22 4.73; H13 0.09 -1.20 5.62; H14 0.99 0.36 5.66; N15 1.15 -0.72 3.82; C16 2.36 -1.43 4.12; H17 3.05 -0.83 4.75; H18 2.89 -1.69 3.19; H19 2.16 -2.38 4.67; C20 2.54 1.88 2.85; H21 3.18 2.75 2.56; H22 2.50 1.88 3.95; H23 3.03 0.96 2.52; N24 1.19 2.00 2.27; C25 0.58 3.21 2.83; H26 0.54 3.17 3.94; H27 1.18 4.12 2.57; H28 -0.45 3.34 2.46; N29 -1.76 1.15 2.25; H30 -2.41 1.23 3.04; H31 -2.17 2.46 1.71; Hf(s) -1.21 -2.00 0.00; Hf(s) 1.97 -1.23 -0.08; Hf(s) -2.01 1.22 0.11; Hf(s) 1.17 1.94 -0.01; N(s) -0.04 -0.01 0.06"}}, "notes": ["Whatever has over nine atoms other than H is in a wider cell than the rest. Each energy is taken against its own cell's clean slab."], "run_times": ["a search for a fragment's poses with the learned potential PET-MAD (151 atoms): 1,229 s on 16 vCPUs (AMD EPYC).", "a search for a step's saddles with the learned potential PET-MAD (151 atoms): 2,352 s on 16 vCPUs (Intel Xeon).", "rev-vdW-DF2 search for a saddle and its ends in our DFT code, with the learned potential PET-MAD choosing the steps, 2 runs (151 atoms): 2,338 to 4,178 s each on 16 vCPUs (AMD EPYC).", "rev-vdW-DF2 relaxation of a slab in our DFT code (120 atoms): 125 s on 16 vCPUs (AMD EPYC).", "a run of our DFT code that needed more memory, 2 runs (120 to 151 atoms): 342 to 345 s each on 16 vCPUs (AMD EPYC).", "rev-vdW-DF2 single point on a slab in our DFT code, with a search for lower electronic states, 2 runs (120 to 151 atoms): 1,102 to 2,302 s each on 32 vCPUs (Intel Xeon).", "r²SCAN+rVV10 single point on a slab in our DFT code, with a search for lower electronic states, 2 runs (120 to 151 atoms): 994 to 1,519 s each on 16 vCPUs (Intel Xeon).", "optB88-vdW single point on a slab in our DFT code, with a search for lower electronic states, 2 runs (120 to 151 atoms): 323 to 789 s each on 16 vCPUs (Intel Xeon).", "RPBE single point on a slab in our DFT code, with a search for lower electronic states, 2 runs (120 to 151 atoms): 226 to 687 s each on 16 vCPUs (Intel Xeon).", "rev-vdW-DF2 single point on a slab in our DFT code, with a search for lower electronic states (120 atoms): 122 s on 16 vCPUs (AMD EPYC).", "searches for saddles and their ends with a learned potential, and not DFT (151 atoms): 20 s on one shared H100.", "rev-vdW-DF2 force constants of an adsorbate by finite differences in our DFT code, 6 runs (151 atoms): 1,563 to 5,605 s each on 16 vCPUs (AMD EPYC, Intel Xeon)."]}